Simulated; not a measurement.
{"formula": "UB2C", "space_group": "Pmma", "property": "optical response and colour of a metal", "method": {"name": "r²SCAN", "program": "dft", "known_error": "In our tests on 21 metals, its reflectance near 633 nm missed the measured one by 4 percentage points in the median, but by 19 to 28 in copper, TiN and AuAl₂, and in an earlier test by 38 in VN."}, "notes": ["The spectrum is that of independent particles, without local fields or spin–orbit coupling. The free electrons' damping isn't calculated, but taken as 0.1 eV. The transitions between bands are smeared by 0.1 eV, and their lifetimes, which would smooth peaks and dips, are left out.", "A reflectance is a flat surface's at normal incidence, and the colour is that of its mirror reflection in daylight. They and ε are means over polarisations. The film is free-standing and has that mean ε, and the sunlight is AM1.5G. The sphere is far smaller than the wavelength, and a value for a range is a mean over photon energy.", "These are the figures of the magnetic order that is given, and can change much with that order. The plasma energy and colour can be far off if the moments are false. Correlation, which makes the electrons of a narrow f band heavier, is left out, so the real plasma energies are probably lower. r²SCAN misplaces the f levels of uranium, so the transitions from or to them are unreliable.", "The lowest plasmon is taken as the first energy at which ε₁ rises through zero with an ε₂ under 2, or under 5 if that zero is sharp. The strongest peak of energy loss can lie far higher. Over 8 eV ε₁ often grazes zero, so the plasmon can be many eV wide, and another zero could have counted. Its energy hasn't been tested against measurement.", "The remaining notes are on the crystal's structure and ground state.", "A partly filled 5f shell has several states in r²SCAN, and a calculation can end in one that is up to 0.1 eV per atom above the lowest, with another gap and another ranking of the magnetic orders. In our tests, r²SCAN's volumes for metals with moments on uranium ran from 4% too small to 7% too large. In our tests against measurement, r²SCAN bound uranium's carbides too weakly, by 0.05 to 0.3 eV per atom, and most where they have least carbon.", "DFT can miss strong correlation in the 5f bands of uranium, so the real states at the Fermi level may be quite different.", "r²SCAN can give a metal moments that are too large, or that the real one lacks, and can choose the wrong order."], "caution": "The crystal's structure or ground state is in some doubt; see the notes after the results.", "values": {"unscreened_plasma_energy_of_free_electrons_eV": 2.72, "least_unscreened_plasma_energy_over_polarisations_eV": 1.68, "polarisation_of_plasmon_and_onset": "along c", "lowest_plasmon_eV": 18.44, "interband_onset_eV": null, "reflectance_percent": {"450 nm": 45, "550 nm": 45, "633 nm": 48, "650 nm": 48}, "permittivity_at_633_nm": {"ε1": 4.5, "ε2": 18}, "interband_ε2": {"0.5 eV": 40, "0.75 eV": 35, "1 eV": 31, "1.25 eV": 22, "1.5 eV": 20, "2 eV": 18, "3 eV": 12, "5 eV": 8.3}, "colour_CIELAB": {"L*": 74, "a*": 2, "b*": 2, "C*": 3}, "sunlight_absorbed_by_an_opaque_piece_percent": 49, "daylight_through_a_10_nm_film_percent": 28, "width_of_hyperbolic_range_eV": 0.0, "absorption_of_a_small_sphere_in_water_um2_per_um3": {"400 to 700 nm": 15, "700 to 1350 nm": 5.7}, "mean_interband_ε2_from_800_to_2500_nm": 30}, "structure": {"cell": {"a": 6.069, "b": 3.527, "c": 4.13}, "sites": [["U", "2e", 0.25, 0, 0.2076], ["B", "4j", 0.0968, 0.5, 0.663], ["C", "2b", 0, 0.5, 0]], "relaxed_in": "r²SCAN", "starting_structure": "a calculated one from the Materials Project"}, "ground_state": {"method": "r²SCAN", "program": "dft", "energy_above_hull_meV_per_atom": 1, "magnetic_order": "antiferromagnetic"}, "notes_on_the_results": {"notes": ["The free electrons' plasma energy is 2.72 eV (2.5 along a, 1.7 along b and 3.6 along c). The plasmon is given for light polarised along c, where the crystal conducts best. That polarisation's ε₁ first rises through zero at 1.20 eV, but with an ε₂ of 20 that is too damped to count as a plasmon. The lowest zero that is sharp, or has little loss, is the plasmon at 18.44 eV.", "For light polarised along c, the ε₂ of the transitions between bands is already over 1 at 0.3 eV, the lowest energy that is looked at, so no onset is given. A clear window, in which it stays under 1 just above the plasmon, is looked for only where the plasmon lies under 5 eV.", "At 633 nm, depending on the polarisation, it reflects 48% along a, 50% along b and 46% along c, a contrast of 4 points.", "The absorption of a small sphere of it in water has no strong, clear peak between 0.5 and 5 eV, but rises to 40 μm² per μm³ by 5 eV. The sphere's plasmon needs ε₁ near −3.5 and a small ε₂.", "From 0.3 eV, the lowest energy that is looked at, to 1.20 eV, ε₁ is negative for one polarisation and positive for another, and that is the widest of several such stretches. But to count as hyperbolic it has to be larger in size than ε₂ in both, and no such range is 0.05 eV wide. Within that stretch it comes nearest at 0.39 eV, where ε is 1.0 + 52i along a, 26 + 38i along b and −42 + 65i along c.", "The remaining notes are on the crystal's structure and ground state.", "The ground state's moments on uranium are the spins alone, without the orbital moments that spin–orbit coupling brings. The real moments on uranium, and their order, may be quite different, and in many such metals they vanish.", "Spin–orbit coupling takes the ground state's density of states at the Fermi level from 0.43 to 0.53 per eV per atom."]}, "run_times": {"this_property": ["r²SCAN single point with independent-particle optics (8 atoms, 972 k-points, 54 empty bands, spin-polarised): 7.7 min on 16 vCPUs (AMD EPYC)."]}}